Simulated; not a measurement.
{"formula": "MoZn", "space_group": "P2_1/m", "property": "electric field gradients and quadrupole couplings", "method": {"name": "r²SCAN", "program": "dft", "known_error": "In our tests on 74 crystals, 83 quadrupole couplings of various elements lay typically 10% from the measured ones, and within 25% four times in five, though small ones can be far off."}, "notes": ["The gradients are for atoms at rest. Vzz is the tensor's principal value of largest size. A coupling is the size of eQVzz/h, for the isotope's tabulated quadrupole moment Q (Stone, IAEA, INDC(NDS)-0833, 2021)."], "caution": "Some of these results are doubtful; see the notes after them.", "values": {"sites": {"Mo": {"Vzz_1e21_V_per_m2": -5.82, "asymmetry": 0.84, "isotope": "95Mo", "quadrupole_coupling_size_MHz": 3.09, "highest_NQR_line_MHz": 0.84}, "Zn": {"Vzz_1e21_V_per_m2": -3.85, "asymmetry": 0.98, "isotope": "67Zn", "quadrupole_coupling_size_MHz": 11.4, "highest_NQR_line_MHz": 3.02}}}, "structure": {"cell": {"a": 2.711, "b": 4.327, "c": 5.056, "beta": 96.9}, "sites": [["Mo", "2e", 0.0935, 0.25, 0.3731], ["Zn", "2e", 0.4991, 0.25, 0.8749]], "relaxed_in": "r²SCAN", "starting_structure": "a calculated one from the Alexandria database"}, "ground_state": {"method": "r²SCAN", "program": "dft", "energy_above_hull_meV_per_atom": 98, "magnetic_order": "none"}, "notes_on_the_results": {"notes": ["At Mo, a coarser mesh of k-points may change the gradient by up to a quarter, or by 0.04 × 10²¹ V/m² where it is small.", "Where the asymmetry is near 1, Vzz's sign and axis say little."]}, "run_times": {"this_property": ["r²SCAN single point with electric field gradients, 2 runs (4 atoms): 35 s (6,720 k-points) and 54 s (17,408 k-points) on 16 vCPUs (Intel Xeon)."]}}